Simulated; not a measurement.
{"material": "amorphous In₆₇Sn₂₈Zn₅ oxide", "family": "amorphous oxide semiconductors", "design": {"base": "In", "second": "Zn", "second_percent": 5, "third": "Sn", "third_percent": 28, "fourth": null, "fourth_percent": 0}, "nominal_atomic_percent": {"In": 25.62, "O": 61.76, "Sn": 10.71, "Zn": 1.91}, "method": "One cell of this glass, which learned potentials quenched from the melt and DFT then relaxed. One cell's values scatter about the glass's. Springs kept the hot anions from pairing. So fast a quench leaves more disorder than a real glass has, and the composition may really crystallise or unmix. VASP then calculated the cells in r²SCAN+rVV10 at one k-point, without spin. A cell counts as relaxed if no force is over 0.15 eV/Å. A learned potential proposes how the ions follow a strain or a field, and directions in which it slides are pinned. That can leave one cell's modulus a fifth too high. The moduli are Voigt's averages, an upper bound. Neighbours are counted within 1.32 times the cation's usual distance to its three nearest anions, and their means are over the cations. The mean bond length averages each kind of bond's median. The formation energy is from the elements' crystals and molecules, whose runs had their own cutoff and k-meshes, with no correction. The electrons' responses are plain r²SCAN's. ε∞ is from our DFT code, by perturbation theory on a 3×3×3 mesh, with the cells as VASP had relaxed them. The ions' part of κ is VASP's, with Born charges from a finite field at one k-point. The spectrum is VASP's, of independent electrons on a 3×3×3 mesh, with the empty bands raised by HSE06's shift. Tauc's line is fitted where α is 30,000 to 200,000 per cm, and no gap is given where it ends well below the cells' lowest transitions. The index is at 633 nm, from our DFT code's ε∞, with that spectrum's dispersion.", "check_against_measurements": {"summary": "Against measurements on dense films and bulk glasses of oxides and oxynitrides, this method's mean error, and its root-mean-square error in a change, were: density 1% low and 5% (45 cases); Young's modulus 18% low and 21% (29 cases); index 1% high and 3% (34 cases); dielectric constant κ 3% low and 37% (76 cases); Tauc gap 13% low and 23% (31 cases, and 1 with no value). Over amorphous materials of all sorts, they were 1% high and 2% for 50 bond lengths, and 1% high and 13% for 53 coordination numbers. No formation energy or thermal conductivity was compared. Those cases had ε∞ from VASP's finite field at one k-point, so the index and κ with our DFT code's ε∞ haven't been compared with measurements.", "properties": {"density": {"bar": "met", "least_change_taken_as_resolved": "12%"}, "Young's modulus": {"bar": "missed, with an error in a change of 21% (23% among films), against a bar of 11% and 64% for predicting no change", "least_change_taken_as_resolved": "26%"}, "refractive index": {"bar": "missed, with an error in a change of 4.1% among films, against a bar of 3.5% and 19% for predicting no change", "least_change_taken_as_resolved": "7%"}, "dielectric constant κ": {"bar": "missed, with an error in a change of 37% (45% among films), against a bar of 15% and 90% for predicting no change", "least_change_taken_as_resolved": "57%"}, "mean bond length": {"bar": "missed, with an error in a change of 2.7% among films, against a bar of 2% and 22% for predicting no change", "least_change_taken_as_resolved": "4%"}, "mean coordination number": {"bar": "missed, with an error in a change of 13% (15% among films), against a bar of 10% and 69% for predicting no change", "least_change_taken_as_resolved": "17%"}}}, "atoms_in_the_cell": {"In": 26, "O": 63, "Sn": 11, "Zn": 2}, "density_g_per_cm3": 6.846, "youngs_modulus_gpa": 109.174, "mean_coordination": 5.692, "mean_bond_length_angstrom": 2.13, "formation_energy_ev_per_atom": -1.754, "static_dielectric_constant": 16.823, "refractive_index": 2.209, "bulk_modulus_gpa": 112.113, "shear_modulus_gpa": 40.807, "electronic_dielectric_constant": 4.546, "hse06_gap_between_levels_at_gamma_ev": 2.138, "failures": [], "structure_from_the_learned_potential": {"cubic_cell_side_angstrom": 10.966, "positions_angstrom": {"In": [[1.861, 2.649, 5.487], [3.22, 0.929, 1.748], [10.645, 9.544, 7.551], [0.16, 8.32, 2.152], [4.604, 7.655, 6.567], [7.086, 4.221, 9.565], [10.627, 5.468, 4.964], [10.195, 4.936, 7.987], [8.677, 0.405, 9.766], [4.585, 4.378, 7.085], [7.63, 7.174, 7.592], [0.988, 1.832, 9.542], [5.553, 9.694, 9.854], [5.429, 10.525, 4.483], [5.76, 5.006, 1.578], [5.362, 1.286, 7.691], [3.368, 8.312, 1.46], [8.923, 5.47, 2.051], [8.785, 8.158, 4.437], [2.438, 8.831, 4.511], [7.745, 10.242, 6.901], [2.131, 9.341, 9.896], [8.216, 7.497, 10.591], [6.479, 1.735, 1.097], [10.751, 10.96, 4.413], [1.159, 3.355, 2.194]], "O": [[8.955, 1.374, 5.059], [7.922, 0.841, 2.374], [5.062, 4.819, 10.447], [9.994, 6.922, 0.675], [3.719, 6.096, 8.037], [8.5, 5.768, 8.975], [0.168, 3.809, 6.213], [1.458, 7.854, 0.521], [2.654, 2.963, 8.875], [5.625, 3.19, 8.384], [2.665, 2.267, 3.442], [2.466, 6.971, 5.723], [4.037, 4.582, 2.846], [1.332, 10.899, 8.64], [4.53, 2.194, 0.548], [0.985, 5.541, 9.081], [6.187, 5.75, 6.824], [8.797, 8.788, 8.234], [4.147, 10.855, 8.682], [1.192, 9.895, 3.252], [7.014, 9.222, 3.828], [6.361, 0.551, 6.022], [8.645, 3.394, 1.714], [4.908, 1.025, 3.136], [3.444, 1.413, 6.416], [6.465, 8.565, 6.527], [4.883, 6.876, 1.584], [10.866, 1.882, 3.13], [9.565, 9.542, 2.898], [0.011, 6.513, 6.763], [1.247, 4.744, 3.774], [0.509, 1.205, 6.042], [4.418, 9.139, 3.106], [7.702, 2.355, 10.373], [5.882, 3.468, 5.354], [1.252, 9.69, 6.099], [7.429, 7.942, 1.646], [8.989, 4.243, 4.164], [2.186, 7.327, 3.027], [8.779, 9.619, 10.941], [3.057, 8.58, 7.859], [3.975, 8.342, 10.38], [10.088, 6.822, 3.394], [8.562, 6.496, 5.724], [7.06, 5.912, 3.412], [6.419, 7.713, 9.436], [3.958, 9.663, 5.69], [2.695, 10.235, 0.758], [9.388, 0.482, 7.754], [4.742, 6.801, 4.591], [7.492, 5.453, 0.424], [10.335, 2.949, 8.664], [9.488, 9.637, 5.684], [1.944, 2.279, 0.557], [0.662, 8.222, 8.869], [10.357, 1.172, 10.734], [6.84, 0.02, 8.77], [8.46, 3.832, 6.88], [2.471, 5.043, 0.614], [3.33, 4.157, 5.45], [6.213, 10.58, 0.712], [10.788, 4.407, 0.869], [6.269, 3.235, 2.573]], "Sn": [[9.799, 2.242, 6.726], [7.889, 9.89, 1.769], [8.929, 2.34, 3.33], [7.377, 4.853, 5.336], [2.997, 5.767, 4.091], [1.771, 6.94, 7.698], [2.776, 10.592, 7.144], [5.903, 7.63, 3.113], [4.678, 2.941, 3.828], [0.786, 5.986, 0.032], [3.409, 3.566, 10.575]], "Zn": [[4.725, 6.654, 9.795], [9.609, 2.879, 0.155]]}}, "structure_relaxed_by_dft": {"cubic_cell_side_angstrom": 10.962, "positions_angstrom": {"In": [[1.862, 2.632, 5.506], [3.216, 0.936, 1.742], [10.639, 9.54, 7.547], [0.141, 8.34, 2.134], [4.609, 7.631, 6.564], [7.117, 4.206, 9.542], [10.632, 5.469, 4.964], [10.177, 4.949, 7.983], [8.682, 0.394, 9.774], [4.556, 4.36, 7.11], [7.616, 7.19, 7.607], [1.005, 1.838, 9.535], [5.552, 9.668, 9.849], [5.418, 10.514, 4.48], [5.78, 4.991, 1.562], [5.341, 1.27, 7.71], [3.358, 8.287, 1.443], [8.93, 5.49, 2.061], [8.765, 8.149, 4.449], [2.434, 8.815, 4.489], [7.739, 10.263, 6.897], [2.145, 9.357, 9.879], [8.21, 7.482, 10.595], [6.469, 1.722, 1.078], [10.727, 10.944, 4.411], [1.072, 3.269, 2.25]], "O": [[8.901, 1.385, 5.1], [7.905, 0.845, 2.375], [5.125, 4.782, 10.421], [9.998, 6.916, 0.683], [3.694, 6.075, 8.045], [8.499, 5.784, 8.981], [0.177, 3.808, 6.222], [1.434, 7.9, 0.51], [2.687, 2.958, 8.86], [5.659, 3.175, 8.36], [2.641, 2.232, 3.46], [2.454, 6.946, 5.702], [4.022, 4.551, 2.804], [1.324, 10.903, 8.617], [4.526, 2.205, 0.546], [0.954, 5.552, 9.056], [6.157, 5.756, 6.838], [8.79, 8.804, 8.248], [4.124, 10.83, 8.689], [1.188, 9.894, 3.239], [7.005, 9.226, 3.817], [6.331, 0.558, 6.023], [8.748, 3.417, 1.736], [4.911, 1.027, 3.128], [3.431, 1.407, 6.422], [6.462, 8.576, 6.518], [4.893, 6.861, 1.572], [10.789, 1.836, 3.164], [9.552, 9.543, 2.906], [0.001, 6.532, 6.747], [1.234, 4.73, 3.756], [0.489, 1.197, 6.04], [4.407, 9.131, 3.089], [7.726, 2.35, 10.384], [5.878, 3.475, 5.347], [1.243, 9.669, 6.078], [7.424, 7.932, 1.65], [8.978, 4.238, 4.208], [2.181, 7.3, 3.003], [8.773, 9.605, 10.954], [3.063, 8.563, 7.846], [3.971, 8.332, 10.372], [10.085, 6.831, 3.402], [8.55, 6.504, 5.753], [7.07, 5.923, 3.433], [6.409, 7.692, 9.442], [3.951, 9.646, 5.679], [2.712, 10.245, 0.744], [9.38, 0.491, 7.764], [4.738, 6.786, 4.578], [7.521, 5.44, 0.431], [10.34, 2.956, 8.683], [9.476, 9.633, 5.683], [1.952, 2.35, 0.566], [0.675, 8.226, 8.858], [10.388, 1.145, 10.734], [6.83, 0.019, 8.776], [8.444, 3.838, 6.92], [2.622, 5.263, 0.396], [3.332, 4.146, 5.44], [6.204, 10.564, 0.713], [10.881, 4.407, 0.85], [6.314, 3.226, 2.583]], "Sn": [[9.793, 2.245, 6.743], [7.875, 9.885, 1.781], [8.85, 2.348, 3.366], [7.364, 4.863, 5.361], [2.993, 5.746, 4.072], [1.763, 6.936, 7.682], [2.77, 10.568, 7.128], [5.896, 7.622, 3.105], [4.683, 2.937, 3.821], [0.808, 6.015, 0.011], [3.415, 3.602, 10.569]], "Zn": [[4.683, 6.619, 9.822], [9.647, 2.871, 0.15]]}}, "run_times": ["r²SCAN response to a field in our DFT code, 4 runs (102 atoms): 29 to 43 s each on one H100."]}